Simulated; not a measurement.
{"formula": "SrCaCdBr6", "space_group": "P-31c", "property": "electric field gradients and quadrupole couplings", "method": {"name": "r²SCAN+rVV10", "program": "dft", "known_error": "In our tests on 74 crystals, 83 quadrupole couplings of various elements lay typically 10% from the measured ones, and within 25% four times in five, though small ones can be far off."}, "notes": ["The gradients are for atoms at rest. Vzz is the tensor's principal value of largest size. A coupling is the size of eQVzz/h, for the isotope's tabulated quadrupole moment Q (Stone, IAEA, INDC(NDS)-0833, 2021).", "The remaining notes are on the crystal's structure and ground state.", "The gap of a halide in r²SCAN+rVV10 is typically 25 to 35% too narrow, by our tests."], "caution": "Some of these results are doubtful; see the notes after them.", "structure": {"cell": {"a": 7.183, "c": 13.148}, "sites": [["Sr", "2b", 0, 0, 0], ["Ca", "2c", "1/3", "2/3", 0.25], ["Cd", "2d", "2/3", "1/3", 0.25], ["Br", "12i", 0.0108, 0.3589, 0.628]], "relaxed_in": "r²SCAN+rVV10", "starting_structure": "a calculated one from the Alexandria database"}, "values": {"sites": {"Sr": {"Vzz_1e21_V_per_m2": 0.2, "asymmetry": 0.0, "isotope": "87Sr", "quadrupole_coupling_size_MHz": 1.51, "highest_NQR_line_MHz": 0.251}, "Ca": {"Vzz_1e21_V_per_m2": 0.27, "asymmetry": 0.0, "isotope": "43Ca", "quadrupole_coupling_size_MHz": 0.27, "highest_NQR_line_MHz": 0.058}, "Cd": {"Vzz_1e21_V_per_m2": -0.2, "asymmetry": 0.0}, "Br": {"Vzz_1e21_V_per_m2": -13.6, "asymmetry": 0.98, "isotope": "79Br", "quadrupole_coupling_size_MHz": 102, "highest_NQR_line_MHz": 58.3}}}, "ground_state": {"method": "r²SCAN+rVV10", "program": "dft", "energy_above_hull_meV_per_atom": 34, "magnetic_order": "none"}, "notes_on_the_results": {"notes": ["By Löwdin's projections, Br's p orbital along the axis of Vzz holds 1.91 electrons, and the two across it 1.82 each on average. These counts move charge from anions to cations, so they compare only between sites with like neighbours, and to about 0.03 electron. In our tests an imbalance of under 0.2 electron followed the gradient poorly.", "Where the asymmetry is near 1, Vzz's sign and axis say little."]}, "run_times": {"this_property": ["r²SCAN+rVV10 single point with electric field gradients (18 atoms, 75 k-points): 17 s on 16 vCPUs (Intel Xeon).", "r²SCAN+rVV10 single point (18 atoms, 75 k-points): 11 s on 16 vCPUs (Intel Xeon).", "Together these used 7.5 vCPU-minutes."]}}